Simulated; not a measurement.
{"formula": "Y2CuAg", "space_group": "Fm-3m", "property": "Bader charges", "method": {"name": "r²SCAN, with Bader's analysis of the density", "program": "our DFT code", "known_error": "In our tests on over 100 crystals, our DFT code's and VASP's mean charges of an element differed by 0.01 e in the median, and by about 0.3 e at most, in perchlorates, where our DFT code's match a calculation with all the electrons."}, "notes": ["A Bader charge is not an oxidation state: in a salt it's usually smaller, and in an alloy it also counts how the atoms share the space.", "Our own script averages the atoms' charges, and gives any maximum of the density on a bond between two like atoms of a non-metal or metalloid to those atoms.", "Electrons between the atoms, as in an electride, count as an atom's unless the density has a maximum there."], "values": {"mean_charges_e": {"Y": 1.55, "Cu": -1.45, "Ag": -1.66}, "mean_basin_volumes_Å3": {"Y": 17.0, "Cu": 25.9, "Ag": 29.6}}, "structure": {"cell": {"a": 7.101}, "sites": [["Y", "8c", 0.25, 0.25, 0.25], ["Cu", "4a", 0, 0, 0], ["Ag", "4b", 0.5, 0.5, 0.5]], "relaxed_in": "r²SCAN", "starting_structure": "a calculated one from the Alexandria database"}, "ground_state": {"method": "r²SCAN", "program": "our DFT code", "energy_above_hull_meV_per_atom": 29, "magnetic_order": "none"}, "notes_on_the_results": {"notes": ["The remaining notes are on the crystal's structure and ground state.", "Another structure of this formula, one built by analogy with a form of Tb₂CuAg, in space group P4/mmm, lies 18 meV per atom below the crystal."]}, "run_times": {"this_property": ["Our DFT code, r²SCAN single point with Bader charges (4 atoms, 13×13×13 k-mesh): 12 s on 4 vCPUs (Intel Xeon)."]}}